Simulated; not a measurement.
{"formula": "IBr3Cl", "space_group": "P1", "property": "orbital make-up of the electronic states", "method": {"name": "r²SCAN+rVV10, with Löwdin's projections of the states", "program": "our DFT code", "known_error": "In our tests on 61 crystals, our DFT code and VASP agreed within 0.05 eV on a centre and 1 point on a share nine times in ten, but another choice of orbitals often changes a share by 10 to 60% of itself, and typically moves a centre by 0.1 eV, or by 0.3 for an early metal's d and 0.7 for a metal's p."}, "notes": ["Our DFT code projects the states on free atoms' orbitals, made orthogonal by Löwdin's method, and our own script averages over energy, so counts and shares are approximate.", "A shell's centre is the mean energy of the middle 80% of its filled states, over all its element's atoms, and its marks are the means around their 10% and 90% points. Its count includes its share of the bonds, so a formally empty shell has one too.", "Energies are from the valence-band top, and states are counted down to −17 eV. A shell may have gaps between its marks, so its centre is a mean and needn't be a level. Weight in a distant band can pull a mark far out, and the centre too.", "The shares of the highest filled and the lowest empty state are means over any states that are degenerate with them. Those within 0.3 eV can differ, since a flatter band nearby can outweigh that state.", "The rest of the states lies in shells that aren't named, such as most elements' outer s, or in no orbital, as between the atoms.", "These states are calculated without spin–orbit coupling, which would split Br 4p and I 5p.", "The remaining notes are on the crystal's structure and ground state.", "With spin–orbit coupling a gap in r²SCAN+rVV10 is usually too narrow, so it needn't be nearer the real one than the gap without."], "caution": "The crystal's structure or ground state is in some doubt; see the notes after the results.", "values": {"filled_shells": {"I 5p": {"electrons_per_atom": 4.4, "centre_eV": -2.61, "lower_mark_eV": -6.6, "upper_mark_eV": -0.2}, "Br 4p": {"electrons_per_atom": 5.1, "centre_eV": -2.13, "lower_mark_eV": -5.2, "upper_mark_eV": -0.6}, "Cl 3p": {"electrons_per_atom": 5.2, "centre_eV": -2.9, "lower_mark_eV": -5.4, "upper_mark_eV": -1.1}}, "shares_within_0.3_eV_of_the_valence_band_top_percent": {"I 5p": 46, "Br 4p": 46, "Cl 3p": 7, "the rest": 2}, "shares_within_0.3_eV_of_the_conduction_band_bottom_percent": {"I 5p": 37, "Br 4p": 37, "Cl 3p": 21, "the rest": 5}, "shares_of_the_highest_filled_state_percent": {"I 5p": 49, "Br 4p": 43, "Cl 3p": 4, "the rest": 4}, "shares_of_the_lowest_empty_state_percent": {"Br 4p": 40, "I 5p": 36, "Cl 3p": 18, "the rest": 6}}, "structure": {"cell": {"a": 4.102, "b": 7.743, "c": 11.263, "alpha": 106.66, "beta": 90.45, "gamma": 90.87}, "sites": [["I", "1a", 0, 0, 0], ["I", "1a", 0.4258, 0.4813, 0.4963], ["Br", "1a", -0.1987, 0.2382, 0.2054], ["Br", "1a", 0.2286, 0.7815, 0.7902], ["Br", "1a", 0.2551, 0.3168, 0.9525], ["Br", "1a", 0.4577, 0.2437, 0.7421], ["Br", "1a", 0.9908, 0.7758, 0.2893], ["Br", "1a", 1.1631, 0.807, 0.4977], ["Cl", "1a", 0.6604, 0.1962, 0.5209], ["Cl", "1a", 0.7543, 0.7385, 0.0592]], "relaxed_in": "r²SCAN+rVV10", "starting_structure": "a calculated one from the Alexandria database"}, "ground_state": {"method": "r²SCAN+rVV10", "program": "our DFT code", "energy_above_hull_meV_per_atom": 63, "magnetic_order": "none"}, "notes_on_the_results": {"notes": ["The remaining notes are on the crystal's structure and ground state.", "The crystal's relaxation moved far from the starting structure.", "In our tests on crystals of molecules, so narrow a gap in r²SCAN+rVV10 was typically 25 to 40% narrower than HSE06's, which may itself be too narrow."]}, "run_times": {"this_property": ["Our DFT code, r²SCAN+rVV10 single point with density of states (10 atoms, 72 k-points, 672-point k-mesh for the density of states): 82 s on 16 vCPUs (Intel Xeon)."]}}